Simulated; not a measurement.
{"formula": "Ag2HgSnTe2S2", "space_group": "C2", "property": "doping limits", "method": {"name": "r²SCAN+rVV10 supercells of the charged native defects, at one k-point, corrected for their size, and set against HSE06's band edges", "program": "VASP 6.6.1, with our DFT code for the band edges and the permittivity, and pydefect 0.10.1 for the correction", "known_error": "Where two crystals' limits differed by 0.75 eV or more, the one with the lower value had reached the higher measured carrier density in 26 of 26 p-type pairs, mostly against three oxides, and 36 of 47 n-type ones, and in wide gaps the limits can be too hopeful by 0.7 eV or more."}, "notes": ["A limit is the Fermi level at which the first of these native defects costs nothing, and says nothing of whether a dopant dissolves or is shallow.", "The remaining notes are on the crystal's structure and ground state.", "The ground state's two gaps alone don't show whether spin–orbit coupling has inverted the bands.", "r²SCAN+rVV10 puts Cu's and Ag's filled d levels too high, so such a compound's gap is typically 0.6 to 1.1 eV too narrow, and can close."], "caution": "Some of these results are doubtful; see the notes after them.", "values": {"host_band_gap_eV": 0.65, "p_type_limit_above_valence_band_eV": 0.18, "n_type_limit_below_conduction_band_eV": -0.09, "growth_for_these_limits": "the best for each doping"}, "structure": {"cell": {"a": 13.695, "b": 6.025, "c": 6.037, "beta": 115.1}, "sites": [["Ag", "4c", 0.247, 0, 0.3164], ["Hg", "2a", 0, 0.5451, 0], ["Sn", "2b", 0, 0.0584, 0.5], ["Te", "4c", 0.1405, 0.7852, 0.8666], ["S", "4c", 0.1143, 0.2687, 0.3588]], "relaxed_in": "r²SCAN+rVV10", "starting_structure": "a calculated one from the Open Quantum Materials Database"}, "ground_state": {"method": "r²SCAN+rVV10", "program": "our DFT code", "energy_above_hull_meV_per_atom": 59, "magnetic_order": "none"}, "notes_on_the_results": {"notes": ["The limits are from vacancies of Ag, Hg, Sn, Te and S; interstitial Ag, Hg, Sn, Te and S; the antisites S on Ag, S on Hg, S on Sn, Te on Ag, Te on Hg, Te on Sn, Ag on S, Ag on Te, Hg on S, Hg on Te, Hg on Ag, Sn on Ag, Sn on Hg, Ag on Hg, Ag on Sn, Hg on Sn, Sn on S and Sn on Te. Net charges are in brackets, with any spin. With its electrons paired, each is taken at its usual charges, or, if it has none, at growing charges of both signs, up to one that is too great for it, and beyond 4 only as far as its ions' full charges lead. Unpaired electrons are tried where one of those states has a level for them. A listed state needn't be the defect's stable one anywhere in the gap, and at a high charge may include carriers that the host traps beside it. The supercell has 48 atoms, and its images lie 11.4 Å apart. There, at one mean-value k-point, away from Γ, VASP relaxed 104 defect structures with PBEsol, and then, with r²SCAN+rVV10, each defect's best at each charge that it held. A relaxation stops, often at its first step in the second functional, once it is predicted to gain under 4 meV more in the first or 8 meV in the second, and that gain is counted. One that runs out of steps may have up to 50 meV left. The size correction (after Kumagai and Oba) uses a static permittivity of 13.5 to 17.2 by axis, from our DFT code's perturbation theory with r²SCAN. That functional gives this crystal a direct gap of only 0.26 eV, so the permittivity is a rough one, from a coarse k-mesh that avoids the points of high symmetry.", "Aligned by the mean electrostatic potential, HSE06's valence-band top lies 0.30 eV below r²SCAN+rVV10's, and its conduction-band bottom 0.14 eV above r²SCAN+rVV10's, whose gap is 0.21 eV with the supercell's settings. These values leave out spin–orbit coupling, which narrows the ground state's gap by 0.07 eV. The chemical potentials are bounded by the crystal's competing phases, calculated in our DFT code with r²SCAN+rVV10 at 0 K. Any lower form of its own formula is ignored. These energies put the crystal 59 meV per atom above its competing phases of other formulas, so it is taken as level with them, which narrows the chemical potentials' range or fixes them. No growth is in equilibrium with so unstable a crystal. Its own atoms' chemical potentials are on average 0.06 eV higher than those that are used, and one element's may be many times that, which could shift a limit either way.", "p-type limit: 0.18 eV, counted from the valence-band top into the gap. With the Fermi level there, Hg on Ag (+) costs nothing. By HSE06's edges that is too near the edge to tell whether p-type doping is hindered. This is with chemical potentials, counted from the elements at 0 K, of −0.12 eV for Ag, −0.32 eV for Hg, −1.24 eV for Sn, 0.00 eV for Te and −0.16 eV for S, in equilibrium with elemental Te, solid Ag₂Te from the Materials Project, solid HgTe from the Materials Project, solid SnS₂ from the Materials Project and solid HgS from the Materials Project.", "In that growth, with the Fermi level at the valence-band top, the formation energies, in the order in which the donors would pin it, are −0.18 eV for Hg on Ag (+), 0.23 eV for interstitial Ag (+), 0.73 eV for Sn on Ag (3+), 0.60 eV for Sn on Hg (2+), 0.67 eV for Te on Ag (2+, spin 1/2), 0.82 eV for interstitial Hg (2+), 0.88 eV for Sn on Ag (2+, spin 1/2), 1.41 eV for Te on Ag (3+), 1.31 eV for interstitial Sn (2+), 1.35 eV for Hg on S (2+), 1.50 eV for Hg on Te (2+), 0.83 eV for Sn on Ag (+), 1.71 eV for Te on Hg (2+), 1.74 eV for the S vacancy (2+), 0.95 eV for Sn on Hg (+, spin 1/2), 0.96 eV for Te on Ag (+), 1.10 eV for Te on Hg (+, spin 1/2), 1.11 eV for S on Ag (+), 1.19 eV for Ag on S (+), 1.30 eV for Hg on Te (+, spin 1/2), 1.30 eV for Hg on S (+, spin 1/2), 1.34 eV for Ag on Te (+), 1.36 eV for interstitial Hg (+, spin 1/2) and 1.47 eV for the S vacancy (+, spin 1/2). Where a defect costs more at a greater charge, by these energies it never takes that charge with the Fermi level in the gap. Hg on Ag (+) has 2 S at 2.56 to 2.59 Å and 2 Te at 2.79 to 2.83 Å, where Ag had 2 S at 2.50 to 2.53 Å and 2 Te at 2.80 to 2.83 Å.", "n-type limit: −0.09 eV, counted from the conduction-band bottom into the gap, and so inside the band. Only with the Fermi level there would Ag on Hg (−) cost nothing. By HSE06's edges that is too near the edge to tell whether n-type doping is hindered. This is with chemical potentials, counted from the elements at 0 K, of 0.00 eV for Ag, −0.08 eV for Hg, −0.75 eV for Sn, −0.24 eV for Te and −0.40 eV for S, in equilibrium with elemental Ag, solid Ag₂Te from the Materials Project, solid HgTe from the Materials Project, solid SnS₂ from the Materials Project and solid HgS from the Materials Project.", "In that growth, with the Fermi level at the conduction-band bottom, the formation energies, in the order in which the acceptors would pin it, are 0.09 eV for Ag on Hg (−), 0.20 eV for the Ag vacancy (−), 0.62 eV for Hg on Sn (2−), 0.95 eV for the Hg vacancy (2−), 1.69 eV for Ag on Sn (3−), 1.20 eV for the Te vacancy (2−), 1.23 eV for the S vacancy (2−), 1.24 eV for Ag on Sn (2−, spin 1/2), 1.30 eV for Hg on Te (2−), 2.04 eV for Ag on Te (3−), 3.13 eV for the Sn vacancy (4−), 1.67 eV for Ag on Te (2−, spin 1/2), 2.56 eV for the Sn vacancy (3−, spin 1/2), 2.73 eV for Ag on S (3−), 0.93 eV for Hg on Sn (−, spin 1/2), 1.91 eV for Sn on Te (2−), 1.02 eV for the S vacancy (−, spin 1/2), 2.28 eV for Ag on S (2−, spin 1/2), 2.37 eV for Sn on S (2−), 1.19 eV for Ag on Te (−), 1.29 eV for the Hg vacancy (−, spin 1/2), 1.29 eV for Ag on S (−), 2.65 eV for interstitial S (2−), 1.50 eV for the Te vacancy (−, spin 1/2), 1.55 eV for Hg on S (−, spin 1/2), 1.69 eV for Sn on Te (−, spin 1/2) and 2.27 eV for interstitial S (−, spin 1/2). Where a defect costs more at a greater charge, by these energies it never takes that charge with the Fermi level in the gap. For interstitial Te (2−), Hg on S (2−), Hg on S (4−) and Hg on Te (4−) there is only a rough estimate from PBEsol, by which each would pin the Fermi level later. Ag on Hg (−) has 2 S at 2.59 Å and 2 Te at 2.78 Å, where Hg had 2 S at 2.65 Å and 2 Te at 2.79 Å.", "The Te vacancy (2+), the Te vacancy (+), interstitial Sn (4+), interstitial Sn (3+), S on Ag (3+), S on Ag (2+), S on Hg (4+), S on Hg (2+), S on Hg (3+), S on Hg (+), S on Sn (2+), S on Sn (+), Te on Hg (4+), Te on Hg (3+), Te on Sn (2+), Te on Sn (+), Ag on S (3+), Ag on S (2+), Ag on Te (3+), Ag on Te (2+), Hg on S (4+), Hg on S (3+), Hg on Te (4+) and Hg on Te (3+) are left out, since each doesn't hold that charge here, and takes electrons from the valence band or from distant atoms. Whether a defect holds a charge was tested only in PBEsol or r²SCAN, so a state that is left out might be held with the Fermi level between r²SCAN's band edge and HSE06's. The p-type limit lies beyond r²SCAN's own band edge, so such a state could pin the Fermi level sooner. A hole or an electron in a wide orbital that is made of a band's own states is taken to move with that band's edge from r²SCAN to HSE06. The formation energies above include that change, which is 0.60 eV for the S vacancy (2+), 0.30 eV for the S vacancy (+, spin 1/2), 0.60 eV for Te on Ag (3+), 0.60 eV for Te on Hg (2+), 0.60 eV for Hg on S (2+), 0.30 eV for Hg on S (+, spin 1/2), 0.60 eV for Hg on Te (2+), 0.30 eV for Hg on Te (+, spin 1/2), 0.30 eV for the Te vacancy (−, spin 1/2), 0.30 eV for the Hg vacancy (−, spin 1/2), 0.14 eV for Hg on S (−, spin 1/2) and 0.30 eV for Hg on Sn (−, spin 1/2)."]}, "run_times": {"this_property": ["Our DFT code, r²SCAN single point, 2 runs (8 atoms): 6 s (48 k-points) and 18 s (200 k-points) on 4 vCPUs (AMD EPYC).", "Our DFT code, r²SCAN single point with band energies (8 atoms, 96 k-points, bands at 194 k-points): 19 s on 16 vCPUs (AMD EPYC).", "Our DFT code, r²SCAN single point with band energies, 3 runs (8 atoms, 96 k-points): from 13 s (bands at 6 k-points) to 19 s (bands at 16 k-points) on 4 vCPUs (AMD EPYC), summing to 48 s.", "Our DFT code, HSE06 single point with band energies, 2 runs (8 atoms, 75 k-points): 2.7 min (bands at 5 k-points) and 2.9 min (bands at 2 k-points) on 16 vCPUs.", "Our DFT code, HSE06 single point (8 atoms, 75 k-points): 60 s on 16 vCPUs (AMD EPYC).", "Our DFT code, r²SCAN single point with band energies (8 atoms, 75 k-points, bands at 4 k-points): 10 s on 4 vCPUs (AMD EPYC 9R45).", "Our DFT code, r²SCAN DFPT permittivity and Born charges with their ground state (8 atoms, 48 k-points): 8.1 min on 4 vCPUs (Intel Xeon 6975P-C).", "Our DFT code, r²SCAN DFPT Γ-point phonons with their ground state (8 atoms, 48 k-points): 46 min on 4 vCPUs (AMD EPYC).", "pydefect, finite-size charge corrections, 158 runs: 2 to 4 s each on 4 vCPUs, summing to 5.3 min.", "Its runs, timed or not, include those on the perfect crystal, and any on an element, but not those behind its hull of competing phases."]}}